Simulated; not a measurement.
{"formula": "KAlSiO4", "space_group": "P31c", "property": "band gap under pressure", "method": {"name": "r²SCAN, from cells of slightly less and more volume with the shape and atoms relaxed, at 0 K", "program": "dft", "known_error": "In our tests of r²SCAN on nine mostly stiff crystals without moments, the gap's dE/d ln V was on average 1.0 eV from the measured one and its dE/dP 7 meV per GPa, though a soft crystal's error per GPa can be many times that."}, "notes": ["The remaining notes are on the crystal's structure and ground state.", "The gap in r²SCAN is typically 20 to 30% too narrow, by our tests."], "caution": "Some of these results are doubtful; see the notes after them.", "structure": {"cell": {"a": 5.147, "c": 8.774}, "sites": [["K", "2a", 0, 0, 0], ["Al", "2b", "1/3", "2/3", 0.1929], ["Si", "2b", "1/3", "2/3", 0.8107], ["O", "2b", "1/3", "2/3", 0.9951], ["O", "6c", 0.0149, 0.3909, 0.7526]], "relaxed_in": "r²SCAN", "starting_structure": "a measured one from the Crystallography Open Database"}, "values": {"gap_slope_with_pressure_meV_per_GPa": 52.8, "gap_slope_with_log_volume_eV": -3.3, "least_direct_gap_slope_with_log_volume_eV": -3.3, "hydrostatic_bulk_modulus_GPa": 62.5}, "measured": ["The measured bulk modulus is 59.7 GPa, by x-ray diffraction under pressure, on a single crystal (Gatta et al., American Mineralogist, 2011).", "A bulk modulus that is fitted to volumes under pressure depends on how fast the fit lets it rise with pressure, and can be off by several per cent. At room temperature it also tends to lie below its value at 0 K."], "ground_state": {"method": "r²SCAN", "program": "dft", "energy_above_hull_meV_per_atom": 0, "band_gap_eV": 5.22, "magnetic_order": "none"}, "notes_on_the_results": {"notes": ["With 2% less and more volume (steps of 0.02 in ln V), and the shape and atoms relaxed, the pressure changes by +1.31 and −1.19 GPa, which is a bulk modulus of 62.5 GPa. Each 1% of volume changes a by 0.41% and c by 0.17%.", "The r²SCAN gap changes by +64 meV when squeezed and by −68 meV when stretched, so dE/d ln V is −3.30 eV and dE/dP is 52.8 meV per GPa.", "The gap stays direct, so the least direct gap has nearly the same slope.", "Its elastic constants didn't settle whether the structure is mechanically stable, and these results are for it with its symmetry kept."]}, "run_times": {"this_property": ["r²SCAN relaxation in a fixed cell, 5 runs (14 atoms, 245 k-points): from 9 s (2 steps) to 17 s (4 steps) on 16 vCPUs (AMD EPYC), summing to 63 s.", "r²SCAN single point with band energies, 3 runs (14 atoms, 48 k-points, bands at 24 k-points): 10 to 13 s each on 4 vCPUs (AMD EPYC), summing to 36 s.", "Together these used 19 vCPU-minutes."]}}